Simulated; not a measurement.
{"formula": "Sr2InTaO6", "space_group": "P2_1/c", "property": "band gap", "method": {"name": "HSE06, without phonons or spin–orbit coupling, but for the values that name the coupling", "program": "dft", "known_error": "In our tests on 35 oxides of early transition metals to which it gave over 4 eV, HSE06's gap was always wider than the measured one, mostly an edge of absorption, by 1.0 eV on average."}, "notes": ["HSE06's band edges were sought on its k-mesh, at points where the ground state's bands lie at or near their edges, and where its own levels pointed to a narrower gap. So a place that symmetry doesn't fix is usually taken from those bands, and is only rough.", "The change that spin–orbit coupling makes to the gap is from HSE06 made self-consistent with it.", "Coordinates of k are in the reciprocal axes of the conventional cell."], "values": {"band_gap_eV": 5.88, "gap_type": "indirect", "valence_top_at": "near k = (0.29, 0.27, −0.25)", "conduction_bottom_at": "Γ", "least_direct_gap_eV": 6.0, "least_direct_gap_at": "zone-boundary point k = (0.5, 0.5, −0.5)", "band_gap_with_spin_orbit_eV": 5.85, "least_direct_gap_with_spin_orbit_eV": 5.95}, "measured": ["Measured: band gap 3.84 eV (powder, diffuse reflectance)."], "structure": {"cell": {"a": 5.734, "b": 5.766, "c": 9.934, "beta": 125.18}, "sites": [["Sr", "4e", 0.2554, 0.0295, 0.7496], ["In", "2a", 0, 0, 0], ["Ta", "2d", 0.5, 0, 0.5], ["O", "4e", 0.1918, 0.016, 0.2606], ["O", "4e", 0.2613, 0.7059, 0.0349], ["O", "4e", 0.333, 0.2259, 0.0372]], "relaxed_in": "r²SCAN", "starting_structure": "a measured one from the Crystallography Open Database"}, "ground_state": {"method": "r²SCAN", "program": "dft", "energy_above_hull_meV_per_atom": 0, "band_gap_eV": 4.8, "band_gap_with_spin_orbit_eV": 4.76, "magnetic_order": "none"}, "run_times": {"this_property": ["HSE06 single point with band energies, 2 runs (20 atoms): 51 s (18 k-points, bands at 2 k-points) and 1.8 min (24 k-points, bands at 6 k-points) on 16 vCPUs (AMD EPYC).", "HSE06+SOC single point with band energies (20 atoms, 18 k-points, bands at 2 k-points): 8.7 min on 32 vCPUs (AMD EPYC).", "Together these used 5.4 vCPU-hours."]}}